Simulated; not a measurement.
{"formula": "Eu", "space_group": "Im-3m", "property": "the elastic constants, and the bulk, shear and Young's moduli", "method": {"name": "small strains, starting from the crystal as relaxed in BLYP", "program": "our DFT code", "run_in": "BLYP", "as_run": ["Our DFT code strained the relaxed crystal, in BLYP."], "in_general": "The cell is strained slightly along each independent direction, its atoms are relaxed, and the elastic constants are read from the stresses, in the ground state's own method and magnetic order. The moduli are Hill's means for a dense polycrystal at 0 K. They say how a perfect crystal gives at first, and nothing of when it yields or breaks. Our DFT code, VASP or ABINIT gives the forces and stresses, and our own scripts fit the constants to them. Outside our DFT code they also relax the atoms, and they correct VASP's stress for its cutoff."}, "notes": ["Our DFT code strained the relaxed crystal, in BLYP."], "caution": "Some of these results are doubtful; see the notes after them.", "structure": {"cell": {"a": 4.458}, "sites": [["Eu", "2a", 0, 0, 0]], "relaxed_in": "BLYP", "starting_structure": "a measured one from the Crystallography Open Database"}, "values": {"bulk_modulus_in_GPa": 13, "shear_modulus_in_GPa": 8, "Young's_modulus_in_GPa": 20}, "notes_on_the_results": {"notes": ["Elastic constants in GPa (atoms relaxed under strains of about 2%, averaged over magnetic domains): C₁₁ = 16.6, C₁₂ = 11.4, C₄₄ = 16.0.", "A polycrystal, by Hill's mean: bulk modulus 13.1 GPa, shear modulus 7.9 GPa, Young's modulus 19.8 GPa, Poisson's ratio 0.25. The crystal is so anisotropic that the mean is only a rough guide, since Reuss's and Voigt's bounds put the shear modulus between 5.2 and 10.7 GPa."]}, "run_times": {"this_calculation": ["Our DFT code, BLYP relaxation in a fixed cell for the elastic constants, 7 runs (4 atoms, 2,166 k-points, spin-polarised): from 43 s (1 step) to 3.7 min (3 steps) on 16 vCPUs, summing to 14 min."]}}